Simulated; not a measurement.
{"material": "a (001) superlattice of rutile TiO₂ and SnO₂, with 5 and 1 planes of cations in turn, stress-free", "wanted": "its permittivity, soft modes and gap, as a capacitor's dielectric", "series": ["a (001) superlattice of rutile TiO₂ and SnO₂, stress-free: the number of planes of each changes", "a (001) superlattice of rutile TiO₂ and another oxide, with 5 and 1 planes of cations in turn, stress-free: that oxide changes", "a (hkl) superlattice of rutile TiO₂ and SnO₂, with 5 and 1 planes of cations in turn, stress-free: the layers' plane changes"], "method": "Plane-wave PAW DFT in VASP 6.6.1 (a patched build, r10), at 0 K and without spin, in a neutral periodic cell, Ti₁₀Sn₂O₂₄. It has a cutoff of 600 eV, mostly the GW potentials, a correction for Pulay stress, and 8 k-points, moved a quarter of a step off Γ. The learned potential PET-MAD searched for distortions from 34 shaken starts, and PBEsol relaxed its lowest 2 minima and went on from the lowest. Each functional relaxed the atoms and the lattice itself, and went on downhill wherever a vibration at Γ was unstable, alone or with a strain, whose stiffness was taken from the learned potential. So only distortions with this cell's period were tried. Force constants are by central differences: along all 105 directions in PBEsol, and along the soft and polar ones (20 in r²SCAN+rVV10 and 23 in the LDA) in the others, with PBEsol's between the rest. Optical permittivities and Born charges are by perturbation theory, which VASP doesn't have for meta-GGAs. So each permittivity that is labelled r²SCAN+rVV10 has that functional's structure and forces, but PBEsol's optical part and Born charges on that structure. For fields of 1 MV/cm, the atoms are relaxed at fixed strain under the field's forces on their zero-field Born charges, with the symmetry that the field leaves. Gaps are on a finer mesh through Γ. A hybrid's is for the r²SCAN+rVV10 structure, as PBEsol's gap there plus the hybrid's change from it on a coarse mesh. The dielectric-dependent hybrid is PBE0 with its share of exact exchange set to 1 over PBEsol's mean optical permittivity there.", "definitions": "Permittivities are relative and at fixed strain, for one domain with classical ions at 0 K, and have no part from moving walls, hopping defects or carriers. a, b and c are the conventional axes of the ideal rutile structure, as this cell deforms them. Where it shears them, values along a, b and c are along the three perpendicular directions that lie nearest to them. A mean is a third of the trace. A numerical range is for every force constant being 0.1 eV/Å² stiffer or softer, and a permittivity is given as over a value where a direction that carries a dipole is too flat to resolve. The permittivity between two fields is the change in electric displacement over the change in field, each applied to the relaxed cell. An axis's soft mode is the lowest transverse vibration that gives at least a tenth of the ions' permittivity along it, or else the one that gives most. Where several give about a tenth, a slight change in the forces can change which that is. A negative frequency is an imaginary one. A polar distortion is one that allows a polarisation which the ions on their ideal sites wouldn't, and may be only a dopant's off-centring. Shifts are from the nearest ideal sites, less the anions' mean shift. Their polarisation has no part from the electrons, and includes that of the atoms that move around a dopant or vacancy, which isn't ferroelectricity. Space groups hold within 0.012 Å, and coordinations are Hoppe's effective ones. A cell's framework is the bonds of the cations on Ti's sites, up to 1.3 times each one's mean length. The cell counts as its phase while it keeps most of the ideal framework's bonds, gains few others, and keeps roughly its shape, so it may be tilted, distorted, or rebuilt around a dopant.", "known_errors": ["Against measurements, where the first method is judged by marks that were set beforehand. In these checks alone, a cell with any polar distortion counts as having a 1/ε of 0, since none of the measured crystals is ferroelectric.", "1/ε of rutile, anatase, SnO₂ and GeO₂ at room temperature, in r²SCAN+rVV10, PBEsol and the LDA: 7 values are off by a mean 27%, 31% and 21%, or with signs −23%, −31% and −19% (mark 20%). That misses.", "1/ε of rutile, titanates and BaZrO₃ under 50 K, in r²SCAN+rVV10, PBEsol and the LDA: 6 values are off by a mean 32%, 49% and 31%, or with signs −27%, −49% and −2.7% (mark 20%). That misses.", "1/ε between undoped oxides or their axes, in r²SCAN+rVV10, PBEsol and the LDA: 20 changes are off by 23%, 24% and 26% of their mean size (mark 50%); the sign is right in 20, 20 and 20 of 20 (mark 80%). That passes. Scored again afterwards, with each polar cell's own permittivity: 20 changes are off by 24%, 26% and 26% of their mean size; the sign is right in 20, 19 and 20 of 20.", "SrTiO₃'s permittivity between ±1 MV/cm at room temperature, from a fit that is probably extrapolated, and which of two directions in rutile a field lowers more, in r²SCAN+rVV10, PBEsol and the LDA: 1 value is off by 39%, 54% and 17%, or with signs 39%, 54% and 17% (mark 30%); the sign is right in 1, 1 and 1 of 1 (mark 100%). That misses.", "Undoped oxides' soft modes at room temperature, in r²SCAN+rVV10, PBEsol and the LDA: 11 values are off by a mean 17%, 27% and 15%, or with signs −14%, −27% and −9% (mark 15%). That misses.", "Undoped oxides' lattice constants at room temperature, in r²SCAN+rVV10, PBEsol and the LDA: 12 values are off by a mean 0.2%, 0.3% and 1.2%, or with signs −0.2%, −0.3% and −1.2% (mark 0.5%). That passes.", "Undoped oxides' optical permittivity, which for the first method is PBEsol's on its structure, in r²SCAN+rVV10, PBEsol and the LDA: 7 values are off by a mean 15%, 16% and 15%, or with signs 15%, 16% and 15% (mark 10%). That misses.", "Undoped oxides' gaps, mostly optical ones, in HSE06, the dielectric-dependent hybrid, r²SCAN+rVV10, PBEsol and the LDA: 18 values are off by a mean 8%, 6%, 29%, 42% and 40%, or with signs −2.6%, 3.0%, −29%, −42% and −40% (mark 10%); 11 changes are off by 38%, 20%, 38%, 48% and 43% of their mean size (mark 50%); the sign is right in 10, 11, 10, 9 and 10 of 11 (mark 80%). That passes.", "No superlattice has a check against measurements.", "Undoped rutile TiO₂ is much too soft here. Its permittivity in r²SCAN+rVV10 is about 270 along a and 440 along c, against a measured 90 and 167 at room temperature, and 115 and 251 at 4 K (Samara and Peercy). So it probably turns polar too readily with strain or dopants. In PBEsol even the stress-free crystal distorts, by its vibration at (½, ½, ¼), which the real one doesn't.", "A ferroelectric cell's permittivity is that of one frozen domain. So a dopant or strain that makes it more polar can lower it here, and yet raise it at room temperature, by bringing the Curie point nearer. No such permittivity has a check against measurements.", "A finer k-mesh moved a soft mode's force constant by up to 0.1 eV/Å² in rutile, anatase and SrTiO₃, which is about 3% of a permittivity of 100, and 30% of one of 1,000. Equivalent axes can differ by as much. Four cases were repeated whole on finer meshes, which moved their gaps by under 1%.", "In the first 63 repeats in Quantum ESPRESSO, with other potentials, PBEsol's 1/ε differed by a median 3%. Soft crystals differed more: KTaO₃'s permittivity was about 330 here and 2,500 there, and BaO's 109 and 75.", "The learned potential slightly favours polar forms. Of the first 135 cells that were searched again from another seed, two ended lower, by 1 and 4 meV per formula unit. "], "doubts": ["Some of these results are doubtful; see the notes after them."], "static_permittivity_normal_to_the_layers": {"r²SCAN+rVV10": 261, "PBEsol": 415, "LDA": 218}, "static_permittivity_along_a_b_c": {"r²SCAN+rVV10": [154, 154, 261], "PBEsol": [146, 146, 415], "LDA": [229, 229, 218]}, "mean_static_permittivity": {"r²SCAN+rVV10": 189, "PBEsol": 235, "LDA": 225}, "principal_static_permittivities": {"r²SCAN+rVV10": [98.6, 209, 261], "PBEsol": [60.4, 231, 415], "LDA": [181, 218, 277]}, "optical_permittivity_along_a_b_c": {"PBEsol on the r²SCAN+rVV10 structure": [6.66, 6.66, 7.8], "PBEsol": [6.54, 6.54, 7.74], "LDA": [6.74, 6.74, 7.83]}, "normal to the layers": {"static_permittivity's_numerical_range": {"r²SCAN+rVV10": [234, 295], "PBEsol": [344, 530], "LDA": [201, 238]}, "permittivity_between_fields_of_±1_MV_per_cm": {"r²SCAN+rVV10": 183, "PBEsol": 215, "LDA": 168}, "polarisation_gained_in_each_field_uC_per_cm2": {"r²SCAN+rVV10": [16.07, 16.07], "PBEsol": [18.94, 18.94], "LDA": [14.81, 14.81]}, "energy_stored_in_each_field_J_per_cm3": {"r²SCAN+rVV10": [6.81, 6.81], "PBEsol": [7.32, 7.32], "LDA": [6.46, 6.46]}}, "soft_mode_along_a_b_c_per_cm": {"r²SCAN+rVV10": [81, 81, 65], "PBEsol": [75, 75, 51], "LDA": [52, 52, 69]}, "its_share_of_the_ions'_permittivity": {"r²SCAN+rVV10": [0.46, 0.46, 0.48], "PBEsol": [0.54, 0.54, 0.76], "LDA": [0.49, 0.49, 0.12]}, "the_cell's_lowest_and_highest_optical_vibration_per_cm": {"PBEsol": [43, 785]}, "gap_eV": {"r²SCAN+rVV10": 2.28, "PBEsol": 1.9, "LDA": 1.84, "HSE06": 3.52, "dielectric-dependent hybrid": 3.23}, "dielectric-dependent_hybrid's_share_of_exact_exchange": 0.142, "space_group": {"r²SCAN+rVV10": "Cmcm", "PBEsol": "Cmcm", "LDA": "Cmcm"}, "a_b_c_A": {"r²SCAN+rVV10": [4.615, 4.615, 2.995], "PBEsol": [4.629, 4.629, 2.988], "LDA": [4.584, 4.584, 2.966]}, "angles_deg": {"r²SCAN+rVV10": [90.0, 90.0, 90.2], "PBEsol": [90.0, 90.0, 90.3], "LDA": [90.0, 90.0, 90.0]}, "volume_per_formula_unit_A3": {"r²SCAN+rVV10": 31.9, "PBEsol": 32.01, "LDA": 31.16}, "mean_polar_shift_of_Ti_along_a_b_c_A": {"r²SCAN+rVV10": [0.0, 0.0, 0.0], "PBEsol": [0.0, 0.0, 0.0], "LDA": [0.0, 0.0, 0.0]}, "what_explains_them_in_r²SCAN+rVV10": {"by_element": {"Ti": {"mean_bond_A": 1.956, "shortest_bond_A": 1.897, "coordination": 5.9, "largest_shift_A": 0.1, "mean_PBEsol_born_charge_along_a_b_c_e": [6.07, 6.07, 7.2]}, "Sn": {"mean_bond_A": 2.048, "shortest_bond_A": 2.04, "coordination": 6.0, "largest_shift_A": 0.0, "mean_PBEsol_born_charge_along_a_b_c_e": [4.63, 4.63, 5.54]}, "O": {"largest_shift_A": 0.09, "mean_PBEsol_born_charge_along_a_b_c_e": [-2.92, -2.92, -3.46]}}, "framework's_bonds": {"ideal": 72, "lost": 0, "new": 0}, "valence_edge": {"over_the_mean_potential_at_the_oxygen_cores_eV": 122.75, "elements'_shares": {"O": 0.98}}, "conduction_edge": {"over_the_mean_potential_at_the_oxygen_cores_eV": 125.03, "elements'_shares": {"Ti": 0.92, "O": 0.05}}}, "changes": {"from": "rutile TiO₂, stress-free", "1000 over the mean static permittivity": {"r²SCAN+rVV10": 2.2, "PBEsol": 2.1, "LDA": 0.3, "methods_agree_on_the_sign": "too close to tell"}, "the gap, in eV": {"r²SCAN+rVV10": 0.07, "PBEsol": 0.03, "LDA": 0.0, "HSE06": 0.12, "dielectric-dependent hybrid": 0.23, "methods_agree_on_the_sign": "too close to tell"}}, "r²SCAN+rVV10_structure": {"cell_A": [[4.615, -0.006, 0.0], [-0.006, 4.615, 0.0], [0.0, 0.0, 17.972]], "fractional_positions": {"Ti": "0.0045 0.9955 0.0019; 0.5134 0.4866 0.0857; 0.0138 0.9862 0.1667; 0.5134 0.4866 0.2476; 0.0045 0.9955 0.3315; 0.9955 0.0045 0.5019; 0.4866 0.5134 0.5857; 0.9862 0.0138 0.6667; 0.4866 0.5134 0.7476; 0.9955 0.0045 0.8315", "Sn": "0.5000 0.5000 0.4167; 0.5000 0.5000 0.9167", "O": "0.3004 0.2991 0.0048; 0.7009 0.6996 0.0048; 0.1960 0.8040 0.0845; 0.8061 0.1939 0.0847; 0.3069 0.3030 0.1667; 0.6970 0.6931 0.1667; 0.1960 0.8040 0.2488; 0.8061 0.1939 0.2487; 0.3004 0.2991 0.3286; 0.7009 0.6996 0.3286; 0.1879 0.8121 0.4167; 0.8121 0.1879 0.4166; 0.2991 0.3004 0.5048; 0.6996 0.7009 0.5048; 0.1939 0.8061 0.5847; 0.8040 0.1960 0.5845; 0.3030 0.3069 0.6667; 0.6931 0.6970 0.6667; 0.1939 0.8061 0.7487; 0.8040 0.1960 0.7488; 0.2991 0.3004 0.8286; 0.6996 0.7009 0.8286; 0.1879 0.8121 0.9166; 0.8121 0.1879 0.9167"}}, "notes_on_the_results": {"doubts": ["In PBEsol a vibration that carries a dipole is so soft that the static permittivity normal to the layers is uncertain by more than 20%."]}, "run_times": ["a search with the learned potential PET-MAD, 3 runs (24 to 36 atoms): 56 to 211 s each on 16 vCPUs (AMD EPYC).", "PBEsol relaxation in VASP, 3 runs (36 atoms): 221 to 698 s each on 32 vCPUs (AMD EPYC).", "PBEsol forces on displaced atoms in VASP, 2 runs (36 atoms): 2,030 to 2,088 s each on 32 vCPUs (AMD EPYC).", "r²SCAN+rVV10 relaxation in VASP (36 atoms): 892 s on 32 vCPUs (AMD EPYC).", "PBEsol permittivity and Born charges by perturbation theory in VASP, 2 runs (36 atoms): 1,486 to 1,489 s each on 32 vCPUs (AMD EPYC, Intel Xeon).", "r²SCAN+rVV10 forces on displaced atoms in VASP, 3 runs (36 atoms): 793 to 1,547 s each on 32 vCPUs (AMD EPYC, Intel Xeon).", "r²SCAN+rVV10 relaxation under constant forces in VASP, 3 runs (36 atoms): 644 to 1,711 s each on 32 vCPUs (AMD EPYC).", "r²SCAN+rVV10 levels on a fine mesh in VASP (36 atoms): 557 s on 32 vCPUs (AMD EPYC).", "PBEsol relaxation under constant forces in VASP (36 atoms): 700 s on 32 vCPUs (AMD EPYC).", "PBEsol levels on a fine mesh in VASP, 2 runs (36 atoms): 297 to 487 s each on 32 vCPUs (AMD EPYC, Intel Xeon).", "LDA relaxation in VASP (36 atoms): 536 s on 32 vCPUs (AMD EPYC).", "LDA forces on displaced atoms in VASP, 2 runs (36 atoms): 385 to 938 s each on 32 vCPUs (AMD EPYC, Intel Xeon).", "LDA permittivity and Born charges by perturbation theory in VASP (36 atoms): 1,272 s on 32 vCPUs (Intel Xeon).", "LDA relaxation under constant forces in VASP (36 atoms): 560 s on 32 vCPUs (Intel Xeon).", "LDA levels on a fine mesh in VASP (36 atoms): 502 s on 32 vCPUs (AMD EPYC).", "HSE06 single point in VASP, 3 runs (24 to 36 atoms): 648 to 1,724 s each on 32 vCPUs (AMD EPYC, Intel Xeon).", "dielectric-dependent hybrid single point in VASP (36 atoms): 1,568 s on 32 vCPUs (AMD EPYC).", "PBEsol relaxation in VASP, 6 runs (24 atoms): 154 to 585 s each on 16 vCPUs (AMD EPYC, Intel Xeon).", "PBEsol forces on displaced atoms in VASP, 9 runs (24 atoms): 512 to 931 s each on 16 vCPUs (AMD EPYC, Intel Xeon).", "r²SCAN+rVV10 relaxation in VASP, 3 runs (24 atoms): 811 to 1,492 s each on 16 vCPUs (AMD EPYC).", "PBEsol permittivity and Born charges by perturbation theory in VASP, 2 runs (24 atoms): 1,226 to 1,533 s each on 16 vCPUs (AMD EPYC).", "r²SCAN+rVV10 forces on displaced atoms in VASP, 4 runs (24 atoms): 730 to 854 s each on 16 vCPUs (Intel Xeon).", "LDA relaxation in VASP, 2 runs (24 atoms): 320 to 877 s each on 16 vCPUs (AMD EPYC).", "LDA forces on displaced atoms in VASP, 2 runs (24 atoms): 286 to 532 s each on 16 vCPUs (AMD EPYC, Intel Xeon).", "PBEsol levels on a fine mesh in VASP, 2 runs (24 atoms): 229 to 295 s each on 16 vCPUs (AMD EPYC, Intel Xeon)."]}